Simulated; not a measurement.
{"formula": "CsCaCl3", "space_group": "Pm-3m", "property": "relaxed structure and ground state", "method": {"name": "PBEsol", "program": "dft", "in_general": "The crystal is relaxed with density functional theory in a plane-wave PAW code, using PBEsol, a GGA functional, with spin. DFT starts from a learned potential's guess (PET-MAD or PET-OMat) where that lies near the starting structure, and from the starting structure too where the guess goes far. A few collinear magnetic orders are tried wherever a moment survives, and the relaxation keeps the starting symmetry unless such an order lowers it. All this is at 0 K, for perfectly ordered crystals, without zero-point energy, spin–orbit coupling, a Hubbard U or long-range dispersion forces."}, "structure": {"cell": {"a": 5.351}, "sites": [["Cs", "1a", 0, 0, 0], ["Ca", "1b", 0.5, 0.5, 0.5], ["Cl", "3c", 0, 0.5, 0.5]], "relaxed_in": "PBEsol", "starting_structure": "the ideal cubic perovskite, at the Materials Project's calculated volume", "before_relaxation": {"space_group": "Pm-3m", "cell": {"a": 5.418}, "sites": [["Cs", "1a", 0, 0, 0], ["Ca", "1b", 0.5, 0.5, 0.5], ["Cl", "3c", 0, 0.5, 0.5]]}}, "values": {"volume_Å3_per_atom": 30.65, "density_g_per_cm3": 3.03, "formation_energy_eV_per_atom": -2.354, "band_gap_eV": 5.37, "least_direct_gap_eV": 5.57, "magnetic_order": "none"}, "notes_on_the_results": {"notes": ["Relaxed CsCaCl₃: space group Pm-3m, 5 atoms in the primitive cell, 30.65 Å³ per atom, 3.03 g/cm³", "Neighbours: Cs has 12 Cl at 3.78 Å [CsCl₁₂ cuboctahedron]. Ca has 6 Cl at 2.68 Å [CaCl₆ octahedron]. Cl has 2 Ca at 2.68 Å (180° apart) and 4 Cs at 3.78 Å.", "Formation energy: −2.354 eV per atom, from bcc Cs (space group Im-3m), fcc Ca (space group Fm-3m) and Cl₂ molecules.", "Magnetism: no moments survive from a start with parallel spins.", "Band gap (PBEsol): 5.37 eV, indirect, from R to Γ. The least direct gap is 5.57 eV, at Γ."]}, "run_times": {"this_calculation": ["The learned potential PET-MAD, first guess at the structure, which DFT may not use (5 atoms): 10 s on 4 vCPUs (AMD EPYC).", "PBEsol single point, 2 runs (5 atoms): 4 s (54 k-points, spin-polarised) and 4 s (256 k-points) on 4 vCPUs (AMD EPYC).", "PBEsol relaxation (5 atoms, 54 k-points, 4 steps): 7 s on 4 vCPUs (Intel Xeon).", "PBEsol single point with band energies, 2 runs (5 atoms, 54 k-points): 7 s (bands at 10 k-points) and 8 s (bands at 36 k-points) on 4 vCPUs.", "Together these used 2.7 vCPU-minutes."]}}